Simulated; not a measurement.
{"formula": "Ac2TiP2N6", "space_group": "R-3m", "property": "band gap", "method": {"name": "HSE06, without phonons or spin–orbit coupling, but for the values that name the coupling", "program": "dft", "known_error": "In our tests on 150 semiconductors to which it gave 1 to 4 eV, HSE06 missed the measured gap by 0.3 eV on average, and was up to about 1 eV too narrow in ionic ones."}, "notes": ["The change that spin–orbit coupling makes to the gap is from HSE06 made self-consistent with it.", "Coordinates of k are in the reciprocal axes of the conventional cell."], "values": {"band_gap_eV": 2.11, "gap_type": "indirect", "valence_top_at": "zone-boundary point k = (0, 0, 1.5)", "conduction_bottom_at": "Γ", "least_direct_gap_eV": 2.3, "least_direct_gap_at": "zone-boundary point k = (0, 0, 1.5)", "band_gap_with_spin_orbit_eV": 2.11, "least_direct_gap_with_spin_orbit_eV": 2.3}, "structure": {"cell": {"a": 5.593, "c": 16.028}, "sites": [["Ac", "6c", 0, 0, 0.2346], ["Ti", "3a", 0, 0, 0], ["P", "6c", 0, 0, 0.4342], ["N", "18h", 0.1624, 0.8376, 0.5904]], "relaxed_in": "r²SCAN", "starting_structure": "a calculated one from the Alexandria database"}, "ground_state": {"method": "r²SCAN", "program": "dft", "energy_above_hull_meV_per_atom": 25, "band_gap_eV": 1.31, "band_gap_with_spin_orbit_eV": 1.31, "magnetic_order": "none"}, "run_times": {"this_property": ["HSE06 single point with band energies, 2 runs (11 atoms): 8 s (25 k-points, bands at 1 k-point) and 39 s (100 k-points, bands at 2 k-points) on 16 vCPUs (Intel Xeon).", "HSE06+SOC single point with band energies (11 atoms, 25 k-points, bands at 1 k-point): 2.2 min on 32 vCPUs (Intel Xeon).", "Together these used 84 vCPU-minutes."]}}